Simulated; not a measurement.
{"formula": "HfGe2O6", "space_group": "C2/c", "property": "large polarons", "method": {"name": "r²SCAN, by Fröhlich's model and Feynman's solution of it, from the band masses, the Born charges and the vibrations at Γ", "program": "dft", "known_error": "In our tests on six simple semiconductors and halides, the electrons' coupling lay within 20% of the value that follows from measurements in five (listed by Devreese, arXiv:cond-mat/0004497) and was half of it in CuCl (whose measured phonon we took from memory), and holes, edges of d or f bands and compounds of Pb, Bi or Po weren't tested."}, "notes": ["Spin–orbit coupling is left out. Where an edge is made of the levels of Hf, other than s levels, it can change that carrier's mass severalfold, and the other values change with the mass.", "Masses are in electron masses, at the polar phonons' energy from each band edge, and α is the Fröhlich coupling. The model leaves out short-range forces, which can trap a carrier whatever its α.", "Here k is in the reciprocal vectors of the cell that is given.", "The remaining notes are on the crystal's structure and ground state.", "The gap in r²SCAN is typically 20 to 30% too narrow, by our tests."], "structure": {"cell": {"a": 10.187, "b": 9.296, "c": 5.649, "beta": 109.46}, "sites": [["Hf", "4e", 0, 0.107, 0.25], ["Ge", "8f", 0.2012, 0.417, 0.2505], ["O", "8f", 0.1147, 0.0627, 0.6298], ["O", "8f", 0.134, 0.4913, 0.953], ["O", "8f", 0.1456, 0.2405, 0.2303]], "relaxed_in": "r²SCAN", "starting_structure": "a calculated one from the Alexandria database"}, "values": {"electron_frohlich_coupling": 2.07, "electron_polaron_binding_meV": 148, "electron_polaron_mass_m_e": 0.85, "hole_frohlich_coupling": 5.5, "hole_polaron_binding_meV": 412, "hole_polaron_mass_m_e": null, "mean_longitudinal_polar_phonon_meV": 70}, "ground_state": {"method": "r²SCAN", "program": "dft", "energy_above_hull_meV_per_atom": 63, "magnetic_order": "none"}, "notes_on_the_results": {"notes": ["ε∞ is 3.19 and ε₀ is 8.16, and 1/ε∞ − 1/ε₀, as a mean over directions, is 0.191. The longitudinal polar modes that screen most lie between 29 and 120 meV. One mean stands for them only roughly.", "Electrons, at Γ: the conductivity mass is 0.56, and α uses ⟨√m⟩² = 0.56. Summed over the polar modes, α is 2.07, and with a mean phonon of 70 meV the length √(ħ/2mω) is 9.9 Å. The polaron is bound by 148 meV, and its mass is 0.85.", "Holes, at the zone-boundary point k = (1, 0, 0): the conductivity mass is 3.6, and α uses ⟨√m⟩² = 3.9. Summed over the polar modes, α is 5.50, and with a mean phonon of 69 meV the length √(ħ/2mω) is 3.8 Å. The polaron is bound by 412 meV, and its mass is 29. With the band's anisotropy, the coupling adds to the polaron's mass, to first order, as α = 7.00 would in a round band. By direction and band, the masses run from about 1.7 to 25 or more, so one mass stands for them only roughly. The polaron's mass counts as no value, since at so strong a coupling it rises steeply with any error in α, and the carrier may trap itself. Many carriers would lie further from the edge than the band was followed, so the conductivity mass and the polaron's mass are rough. At Γ the valence bands are within 0.04 eV of this edge, which a parabola with that conductivity mass wouldn't be, so the holes' values are rough.", "Each band within 0.12 eV of an edge is calculated out to 0.4 Å⁻¹ from it, and interpolated smoothly between the calculated directions. The conductivity mass is from the carriers' mean squared speed in those bands, by Boltzmann's weights. Their kT is set to two fifths of the phonons' energy, so that a parabolic band's current would be carried at that energy.", "For the coupling and the range of masses, a band is taken as a parabola in each direction, which understates α and the polaron's mass where it flattens further out. Where it doesn't reach the phonons' energy, the parabola is fitted where it comes nearest to that, and is rough. In the coupling, a split-off band counts by its Boltzmann factor at 300 K, or is left out if it's over 0.04 eV away and flat in some direction. A polaron's mass is the conductivity mass times the factor that Feynman's whole solution gives for the ellipsoid that best fits its band."]}, "run_times": {"this_property": ["r²SCAN DFPT Γ-point phonons, permittivity and Born charges with their ground state (18 atoms, 36 k-points, 36-point k-mesh for the density and further k-points of its own for the field's response): 46 s on 16 vCPUs (AMD EPYC).", "r²SCAN single point with band energies, 2 runs (18 atoms, 36 k-points, bands at 105 k-points): 11 to 12 s each on 16 vCPUs (AMD EPYC).", "r²SCAN single point with band energies, 7 runs (18 atoms, 36 k-points): from 10 s to 35 s (both of those: bands at 17 k-points) on 4 vCPUs, summing to 1.9 min.", "Together these used 26 vCPU-minutes."]}}